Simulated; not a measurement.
{"formula": "V6O13", "space_group": "Fmmm", "property": "relaxed structure and formation energy", "method": {"name": "r²SCAN", "program": "dft", "known_error": "On oxides and halides in our tests, it missed measured formation enthalpies by 0.07 eV per atom and volumes by 1% on average. Its competing phases and elements may have used any of our builds. Put on one zero, their energies agreed within 0.13 meV per atom in nine of ten, but about one magnetic run in fifty ended in another state."}, "notes": ["A learned potential took the relaxation's first steps, and DFT finished it. No distortion of lower symmetry was looked for, except any that an order of spins or orbitals brings, so the crystal may be unstable against one.", "The hull is built from a list of measured and predicted phases of these elements, in the same method. Most of those were relaxed by a learned potential and then loosely by DFT, which in a few left the potential's cell as it was.", "In our tests the cohesive energies of 22 transition metals missed by 0.4 eV per atom on average, and a compound carries its elements' errors in proportion.", "The states at the Fermi level are averaged over about 0.1 eV.", "A label such as V1 counts that element's sites, in the structure's order.", "The formation energy is relative to bcc V and O₂ molecules.", "A real form can lie above another if it is made at high pressure or temperature. DFT can also misrank two forms, as r²SCAN puts rutile above anatase, and hcp Co above bcc.", "Without a U, r²SCAN can turn an insulating oxide or halide with moments into a metal.", "r²SCAN can give a metal moments that are too large, or that the real one lacks, and can choose the wrong order."], "caution": "Some of these results are doubtful; see the notes after them.", "values": {"formation_energy_eV_per_atom": -2.58, "energy_above_hull_meV_per_atom": 11, "cohesive_energy_eV_per_atom": 6.0, "band_gap_eV": 0.0, "states_at_fermi_level_per_eV_per_atom": 0.28, "unenhanced_sommerfeld_coefficient_mJ_per_K2_per_mol_of_atoms": 0.65, "density_g_per_cm3": 3.97, "volume_Å3_per_atom": 11.31, "magnetic_order": "antiferromagnetic", "kind_of_order_is_decided_in_this_method": false, "net_moment_μB_per_formula_unit": 0.0, "dimensions_of_bonding": 3, "is_polar": false, "nearest_neighbours_Å": {"V–O": 1.64}, "neighbours": {"V1": "6 O at 1.75 to 2.05 Å [VO₆ octahedron, uneven bonds, angles 79 to 101°]", "V2": "6 O at 1.64 to 2.34 Å [VO₆ octahedron, uneven bonds, angles 71 to 102°]", "O1 and O3": "2 V at 1.75 to 1.76 Å (161 to 180° apart)", "O2": "3 V (2 at 1.87 and 1 at 2.05 Å)", "O4": "2 V at 1.64 and 1.96 Å (177° apart)", "O5": "4 V (2 at 1.91, 1 at 2.12 and 1 at 2.34 Å)"}, "shortest_distances_of_other_pairs_Å": {"V–V": 3.02}, "lowest_mixture_of_other_formulas": [{"formula": "V4O9", "space_group": "Pnma", "share_of_atoms": 0.684, "formation_energy_eV_per_atom": -2.553, "structure_is_from": "the Materials Project"}, {"formula": "VO2", "space_group": "C2/m", "share_of_atoms": 0.316, "formation_energy_eV_per_atom": -2.638, "structure_is_from": "our own calculations"}], "energy_above_that_mixture_meV_per_atom": 0}, "measured": ["Measured on V6O13 (phase not stated): band gap 0.12 eV (100 K, insulating phase, approximate, angle-integrated photoemission gap, soft X-ray photoemission).", "Measured on V6O13 (C2/m): density 3.91 g/cm³.", "Measured on V6O13 (monoclinic, C2/m): density 3.9 g/cm³.", "Measured on V6O13 (C2/m): density 3.92 g/cm³.", "Measured on V6O13 (C2/m): formation enthalpy -1062 kcal/mol (298 K).", "Measured on V6O13 (C2/m): formation enthalpy -4455 kJ/mol.", "Measured on V6O13 (Pc): volume 11.54 Å³/atom (95 K, diffraction).", "Measured on V6O13 (Pc): volume 11.52 Å³/atom (95 K, diffraction)."], "structure": {"cell": {"a": 3.672, "b": 11.813, "c": 19.821}, "sites": [["V", "8h", 0, 0.1483, 0], ["V", "16m", 0, 0.147, 0.1818], ["O", "4a", 0, 0, 0], ["O", "8h", 0, 0.3214, 0], ["O", "8i", 0, 0, 0.1968], ["O", "16m", 0, 0.1517, 0.099], ["O", "16m", 0, 0.1766, 0.2985]], "relaxed_in": "r²SCAN", "before_relaxation": {"source": "a calculated one from the Materials Project", "space_group": "Fmmm", "cell": {"a": 3.765, "b": 12.021, "c": 20.101}, "sites": [["V", "8h", 0, 0.1494, 0], ["V", "16m", 0, 0.1478, 0.183], ["O", "4a", 0, 0, 0], ["O", "8h", 0, 0.3203, 0], ["O", "8i", 0, 0, 0.1977], ["O", "16m", 0, 0.1521, 0.0992], ["O", "16m", 0, 0.1775, 0.2978]]}}, "notes_on_the_results": {"notes": ["Through its 6 O, V1 shares edges with 2 V, and corners with 5 V (V–O–V 158 to 180°). Through its 6 O, V2 shares edges with 5 V, and corners with 4 V (V–O–V 148 to 177°).", "The crystal lies 11 meV per atom above another structure of this formula, one from the Materials Project in space group C2/m. That structure has a formation energy of −2.591 eV per atom and 11.4 Å³ per atom, and is listed with 38 atoms in its primitive cell. On its own mesh of k-points, that structure's gap is zero in r²SCAN (a full calculation may find another magnetic order, and a gap that differs by about 1 eV).", "The relaxed crystal is itself among the listed phases, one from the Materials Project, and the Materials Project or the COD lists a sample in its space group.", "The magnetic order is undecided, since the lowest states are too close to rank with confidence.", "Its electrons could fill whole bands, but these overlap the next by at least 0.72 eV."]}, "run_times": {"relaxation_and_ground_state": ["r²SCAN single point, 22 runs: from 12 s (19 atoms, 160 k-points, spin-polarised, light settings) to 4.8 min (19 atoms, 648 k-points, spin-polarised) on 4 vCPUs, summing to 19 min.", "r²SCAN single point, 4 runs (spin-polarised): from 9 s (19 atoms, 162 k-points, light settings) to 34 s (19 atoms, 540 k-points) on 16 vCPUs, summing to 84 s.", "r²SCAN single point, 2 runs (spin-polarised, light settings): 3 s (38 atoms, 80 k-points) and 4 s (76 atoms, 48 k-points) on one H100 GPU.", "r²SCAN relaxation (19 atoms, 160 k-points, spin-polarised, 7 steps): 48 s on 4 vCPUs (Intel Xeon 6975P-C).", "r²SCAN relaxation (19 atoms, 225 k-points, spin-polarised, 6 steps): 5 s on one H100 GPU.", "r²SCAN single point, 2 runs (19 atoms, 135 k-points, spin-polarised, light settings): 34 to 68 s each on 16 vCPUs (AMD EPYC).", "r²SCAN single point, 9 runs (spin-polarised, light settings): from 52 s to 5.4 min (both of those: 19 atoms, 135 k-points) on 4 vCPUs, summing to 18 min.", "r²SCAN single point (19 atoms, 135 k-points, spin-polarised, light settings): 37 s on one H100 GPU.", "r²SCAN single point, with its SCF unconverged (19 atoms, 135 k-points, spin-polarised, light settings): 7.1 min on 4 vCPUs (Intel Xeon 6975P-C).", "r²SCAN single point with band energies (38 atoms, 324 k-points, bands at 126 k-points, spin-polarised): 6 s on one H100 GPU.", "Together these used 3.8 vCPU-hours and 53 s of an H100."]}}